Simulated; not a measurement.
{"film": "porous organosilicate glass (SiCOH) with two methyl groups to three Si", "guest": "Sn", "charge": "0", "method": "Plane-wave PAW DFT in our DFT code, at Γ, in fixed periodic cells with one added atom of the guest. Many starts were proposed by a learned potential, and r²SCAN found every structure here, with a cutoff of 330 eV, coarse grids and a held total spin. Energies are single points at those structures, with a free spin and the program's search for lower electronic states, in r²SCAN, r²SCAN+rVV10 and PBEsol at 570 eV, and in HSE06 and DD-PBE0 at 510 eV. (The cutoffs are smooth, and the program's warnings quote their upper ends, 10% higher.) Another method may prefer another site, spin or path than r²SCAN's. DD-PBE0 is PBE0 with 1/ε∞ of exact exchange, here 0.54. A full shell with a wide gap was tested for a magnetic state only in r²SCAN. There is no spin–orbit coupling, and no thermal or zero-point term. A cell's highest filled and lowest empty Kohn–Sham levels are given where they lie at the guest, shifted for its images, which can put them outside the gap.", "cells": "The film is modelled by 5 periodic cells, with no surface, which were chosen from 12 for a low energy and a wide gap. Each was built from chosen groups, with no dangling bond, by Wooten, Winer and Weaire's bond switching on our own rough springs, at a chosen 1.12 g/cm³ and around a pore about 1 nm wide, so its chemistry is assumed, and a deposited film has more defects. The learned potential PET-MAD-S 1.6 then relaxed each, with or without a brief anneal, and kept whichever of 50 or more local disturbances lowered it, and r²SCAN+rVV10 relaxed it to zero stress. This record uses 3 of them.", "check_against_measurements": "This film and charge haven't been checked. In the method's main check, which it missed, singly charged ions' barriers in SiO₂ and As₂Se₃ were about a quarter too low. Six looser comparisons were from 56% too low to 31% too high, and four disputed or doubtful measurements were missed by factors of 2 to 9.", "known_errors": "Cells' barriers scatter by a median 21% of their mean. A missed chain leaves a barrier too high, and a missed site too low. Searched twice as hard from another seed, 11 barriers under 2.8 eV moved by a mean of 7% (37% at worst). Higher ones are usually too high: 11 moved by a mean of 12% (39% at worst), mostly downwards. The RPA, at r²SCAN's structures, differed from 113 full shells' barriers by a mean of 4%, and VASP's r²SCAN from 14 barriers by 1%. In cells four times as large, 9 barriers at charge +1 moved by a mean of 1.4%, and 3 other saddles weren't found again. Real films have rarer and deeper traps, and other defects, than a few small cells do.", "film_alone": {"atoms_in_a_cell": {"Si": 27, "C": 18, "O": 45, "H": 54}, "density_g_per_cm3": 1.29, "r²SCAN_permittivity_at_Γ_as_a_median_of_three_cells": {"static": 2.59, "optical": 1.85}, "gap_at_Γ_eV": {"r²SCAN": 6.39, "r²SCAN+rVV10": 6.26, "PBEsol": 5.65, "HSE06": 7.02, "DD-PBE0": 10.24}}, "definitions": "A cell's barrier is the highest top on the lowest chain of hops found that takes the guest from its lowest site to a site at least 10 Å away, and counts from the lowest site. The search, in r²SCAN, pulled the guest from the low sites in many directions, ran elastic bands between some of them, converged the saddles that mattered, and relaxed to both sides of each. The other methods were run only at the first site and r²SCAN's one or two highest tops, so they can miss their own highest. It's that atom's own barrier, with no field and no other defect. The charge is the whole cell's, and the barrier has no correction for its images. The film's strain energy is that of its atoms as they stand, with the guest taken away, over the untouched film. Its lasting change compares the last site with the first, each emptied and relaxed. Two of the film's atoms count as bonded up to 0.33 Å over their covalent radii's sum, unless both are Si, Ge, B or P and they share two or more N, O or C neighbours. A bond is listed as broken or made only if their distance also changes by over 0.5 Å, and a metal's contacts with metals, Si or Ge aren't listed.", "this_charge's_mean_energy_over_the_stablest_at_mid-gap_eV": {"r²SCAN": 0.0, "HSE06": 0.14}, "mean_barrier_eV": {"r²SCAN": 2.11, "r²SCAN+rVV10": 2.11, "PBEsol": 1.91, "HSE06": 2.09, "DD-PBE0": 2.31}, "methods_spread_percent_of_r²SCAN's": 19, "methods_agree_on_the_cells'_order": true, "rates": {"about": "log₁₀ of the rate a second of such a move, from each method's mean barrier, with an assumed prefactor of 10¹³ a second, no field, and the film and the charge unchanged. An error of 0.2 eV is 1.5 powers of ten at 400 °C.", "100 °C": {"r²SCAN": -15.5, "r²SCAN+rVV10": -15.5, "PBEsol": -12.8, "HSE06": -15.2, "DD-PBE0": -18.2, "r²SCAN's_slowest_and_fastest_cells": [-17.7, -13.8]}, "400 °C": {"r²SCAN": -2.8, "r²SCAN+rVV10": -2.8, "PBEsol": -1.3, "HSE06": -2.6, "DD-PBE0": -4.3, "r²SCAN's_slowest_and_fastest_cells": [-4.0, -1.9]}}, "by_cell": {"cell 1": {"search": "6 paths that a learned potential proposed, 149 pulls (6 of them drawing together atoms of the film that had lost a bond) and 15 bands met 116 sites and 17 converged saddles, in 9,557 force calls, of which the last 3,833 gained little or nothing.", "barrier_eV": {"r²SCAN": 1.98, "r²SCAN+rVV10": 2.01, "PBEsol": 1.77, "HSE06": 1.92, "DD-PBE0": 2.16}, "r²SCAN": {"lowest_site": {"film's_bonds_changed": {"broken": {"C–H": 1}}, "neighbours_Å": "H 1.77, C 2.23, O 2.65", "guest's_Bader_charge_e": 0.9, "cell's_moment_μB": 0, "highest_filled_level": {"over_the_film's_valence_edge_eV": 2.36, "share_on_the_guest": 0.51}, "lowest_empty_level": {"over_the_film's_valence_edge_eV": 5.63, "share_on_the_guest": 0.54}, "film's_strain_energy_eV": 4.92, "atoms_within_3.6_Å_of_the_guest_xyz": "H 0.47 -0.41 -1.66; C 1.20 1.87 -0.07; O 2.17 -1.43 0.52; H 2.26 1.60 -0.12; H 1.04 2.45 0.84; O -0.85 2.34 -1.96; Si 0.70 2.75 -1.58; H 1.25 0.31 3.01; H 0.59 -1.32 3.14; H 1.07 -2.46 -2.28"}, "highest_top": {"distance_from_the_lowest_site_Å": 9.6, "film's_bonds_changed_since_then": {"made": {"C–H": 1}}, "neighbours_Å": "H 1.85, O 2.48", "guest's_Bader_charge_e": 0.41, "cell's_moment_μB": 0, "highest_filled_level": {"over_the_film's_valence_edge_eV": 4.03, "share_on_the_guest": 0.45}, "lowest_empty_level": {"over_the_film's_valence_edge_eV": 5.41, "share_on_the_guest": 0.56}, "film's_strain_energy_eV": 1.78, "atoms_within_3.6_Å_of_the_guest_xyz": "H -1.11 -1.32 0.66; O 0.89 -0.36 2.29; C -1.80 -0.61 1.75; H -2.57 0.14 1.56; Si -0.59 -0.18 3.04; H -2.29 -1.58 1.90; H 0.85 -2.10 -2.69; O 3.21 -0.70 1.26"}, "hops": [{"top_eV": 0.34, "top_is": "the highest point of a pull or a band, as no saddle converged", "neighbours_at_the_top_Å": "H 1.79, C 2.21", "next_site_eV": 0.09, "neighbours_there_Å": "H 1.78, C 2.26, O 2.47", "guest_moves_Å": 2.6, "film's_largest_move_Å": 2.6}, {"top_eV": 1.96, "neighbours_at_the_top_Å": "H 1.85, O 2.48", "next_site_eV": 1.04, "neighbours_there_Å": "none (the nearest is O at 2.70)", "guest_moves_Å": 1.5, "film's_largest_move_Å": 2.5}, {"top_eV": 0.86, "neighbours_at_the_top_Å": "none (the nearest is H at 2.65)", "next_site_eV": 0.87, "neighbours_there_Å": "O 2.62, O 2.64", "guest_moves_Å": 12.3, "film's_largest_move_Å": 0.7, "lesser_sites_passed": 4}, {"top_eV": 1.98, "neighbours_at_the_top_Å": "H 1.85, O 2.48", "next_site_eV": 0.06, "neighbours_there_Å": "H 1.78, C 2.25, O 2.51", "guest_moves_Å": 1.6, "film's_largest_move_Å": 2.1}], "film's_bonds_changed_at_the_end": {"broken": {"C–H": 1}, "made": {"C–H": 1}}, "lasting_change_in_the_film_eV": 0.0}}, "cell 2": {"search": "5 paths that a learned potential proposed, 134 pulls (3 of them drawing together atoms of the film that had lost a bond) and 13 bands met 131 sites and 23 converged saddles, in 8,491 force calls, of which the last 3,878 gained little or nothing.", "barrier_eV": {"r²SCAN": 2.27, "r²SCAN+rVV10": 2.27, "PBEsol": 2.07, "HSE06": 2.26, "DD-PBE0": 2.49}, "r²SCAN": {"lowest_site": {"film's_bonds_changed": {"broken": {"C–H": 1}}, "neighbours_Å": "H 1.78, C 2.25, O 2.46", "guest's_Bader_charge_e": 0.92, "cell's_moment_μB": 0, "highest_filled_level": {"over_the_film's_valence_edge_eV": 2.23, "share_on_the_guest": 0.48}, "lowest_empty_level": {"over_the_film's_valence_edge_eV": 5.65, "share_on_the_guest": 0.46}, "film's_strain_energy_eV": 4.93, "atoms_within_3.6_Å_of_the_guest_xyz": "H -0.34 -1.48 0.92; C 2.15 -0.57 -0.34; O 0.83 0.76 2.19; H -0.67 -2.22 -1.44; H 2.72 0.35 -0.17; H 2.26 -0.83 -1.40; H 0.59 3.13 -0.05; Si 2.63 -1.92 0.78; Si 1.33 2.35 2.19; Si 1.33 -0.51 3.19; C -0.01 -2.99 -1.85; H -0.70 3.25 1.15; C 0.37 3.36 0.99; O 2.23 -1.53 2.32"}, "highest_top": {"distance_from_the_lowest_site_Å": 0.6, "film's_bonds_changed_since_then": "none", "neighbours_Å": "H 1.82, O 2.49", "guest's_Bader_charge_e": 0.38, "cell's_moment_μB": 0, "highest_filled_level": {"over_the_film's_valence_edge_eV": 4.06, "share_on_the_guest": 0.44}, "lowest_empty_level": {"over_the_film's_valence_edge_eV": 5.4, "share_on_the_guest": 0.54}, "film's_strain_energy_eV": 1.92, "atoms_within_3.6_Å_of_the_guest_xyz": "H 1.18 -1.38 0.08; O 1.23 0.55 2.10; C 2.46 -0.91 -0.46; H 2.87 0.07 -0.24; H -0.11 -2.52 -1.53; H 2.48 -1.11 -1.53; H 1.03 3.10 -0.05; H -0.23 3.17 1.18; Si 1.79 2.12 2.10; C 0.84 3.26 1.01; Si 1.74 -0.74 3.04"}, "hops": [{"top_eV": 2.27, "neighbours_at_the_top_Å": "H 1.82, O 2.49", "next_site_eV": 1.08, "neighbours_there_Å": "none (the nearest is O at 2.66)", "guest_moves_Å": 2.5, "film's_largest_move_Å": 2.3}, {"top_eV": 0.79, "neighbours_at_the_top_Å": "O 2.65", "next_site_eV": 0.63, "neighbours_there_Å": "O 2.61", "guest_moves_Å": 8.1, "film's_largest_move_Å": 0.4, "lesser_sites_passed": 4}], "film's_bonds_changed_at_the_end": {"made": {"C–H": 1}}, "lasting_change_in_the_film_eV": 0.0}}, "cell 3": {"search": "12 paths that a learned potential proposed, 140 pulls (24 of them drawing together atoms of the film that had lost a bond) and 8 bands met 150 sites and 46 converged saddles, in 11,426 force calls, of which the last 4,331 gained little or nothing.", "barrier_eV": {"r²SCAN": 2.07, "r²SCAN+rVV10": 2.05, "PBEsol": 1.88, "HSE06": 2.09, "DD-PBE0": 2.29}, "r²SCAN": {"lowest_site": {"film's_bonds_changed": {"broken": {"C–H": 1}}, "neighbours_Å": "H 1.78, C 2.26, O 2.52", "guest's_Bader_charge_e": 0.91, "cell's_moment_μB": 0, "highest_filled_level": {"over_the_film's_valence_edge_eV": 2.21, "share_on_the_guest": 0.53}, "lowest_empty_level": {"over_the_film's_valence_edge_eV": 5.63, "share_on_the_guest": 0.51}, "film's_strain_energy_eV": 4.89, "atoms_within_3.6_Å_of_the_guest_xyz": "H -1.54 -0.29 0.86; C 0.03 2.14 0.73; O 1.04 0.13 2.29; H -0.98 2.55 0.76; H 0.68 2.77 0.12; H -1.31 1.69 -2.00; Si 0.71 1.79 2.37; H -1.39 0.20 -2.96; C -1.96 1.06 -2.60; H -2.78 0.71 -1.96"}, "highest_top": {"distance_from_the_lowest_site_Å": 0.3, "film's_bonds_changed_since_then": "none", "neighbours_Å": "H 1.86, O 2.57", "guest's_Bader_charge_e": 0.36, "cell's_moment_μB": 0, "highest_filled_level": {"over_the_film's_valence_edge_eV": 4.08, "share_on_the_guest": 0.5}, "lowest_empty_level": {"over_the_film's_valence_edge_eV": 5.42, "share_on_the_guest": 0.54}, "film's_strain_energy_eV": 1.65, "atoms_within_3.6_Å_of_the_guest_xyz": "H -1.32 1.10 0.71; O 0.69 0.31 2.46; C -0.61 2.32 1.02; H -1.29 1.74 -1.99; H -0.14 2.96 0.28; Si 0.35 1.94 2.52; H -1.44 0.29 -3.01; H -1.60 2.70 1.25; H -2.74 0.72 -1.89; C -1.99 1.12 -2.56"}, "hops": [{"top_eV": 2.07, "neighbours_at_the_top_Å": "H 1.86, O 2.57", "next_site_eV": 0.86, "neighbours_there_Å": "none (the nearest is O at 2.66)", "guest_moves_Å": 1.6, "film's_largest_move_Å": 2.5}, {"top_eV": 0.83, "neighbours_at_the_top_Å": "none (the nearest is H at 2.51)", "next_site_eV": 1.11, "neighbours_there_Å": "O 2.62", "guest_moves_Å": 4.0, "film's_largest_move_Å": 1.1}, {"top_eV": 0.83, "neighbours_at_the_top_Å": "O 2.58", "next_site_eV": 1.34, "neighbours_there_Å": "O 2.62", "guest_moves_Å": 8.8, "film's_largest_move_Å": 1.7, "lesser_sites_passed": 8}], "film's_bonds_changed_at_the_end": {"made": {"C–H": 1}}, "lasting_change_in_the_film_eV": 0.0}}}, "run_times": ["further relaxations at one charge, in r²SCAN at the searches' cutoff, in our DFT code, 3 runs (145 atoms): 4,117 to 6,139 s each on 8 vCPUs (Intel Xeon).", "a stretch of the search for hops, in r²SCAN at the searches' cutoff, in our DFT code, 8 runs (145 atoms): 3 to 8,449 s each on 16 vCPUs (AMD EPYC, AMD EPYC 9755, Intel Xeon).", "searches for saddles and their ends with a learned potential, and not DFT, 6 runs (145 atoms): 772 to 1,142 s each on one shared H100.", "saddles from proposed paths, in r²SCAN at the searches' cutoff, in our DFT code, 3 runs (145 atoms): 4,256 to 21,433 s each on 8 vCPUs (AMD EPYC, Intel Xeon).", "bands that could complete a lower chain, in r²SCAN at the searches' cutoff, in our DFT code, 3 runs (145 atoms): 53 to 77 s each on one H100.", "single points in r²SCAN, with the search for lower states, in our DFT code, 7 runs (144 to 145 atoms): 175 to 2,368 s each on 8 vCPUs (AMD EPYC, AMD EPYC 9755, Intel Xeon).", "single points in r²SCAN, then r²SCAN+rVV10, then PBEsol, with the search for lower states, in our DFT code, 7 runs (145 atoms): 166 to 1,194 s each on 8 vCPUs (AMD EPYC, AMD EPYC 9755, Intel Xeon).", "single points in HSE06, then DD-PBE0, with the search for lower states, in our DFT code, 7 runs (145 atoms): 33 to 68 s each on one H100.", "relaxations of the film with the guest taken out, in r²SCAN at the searches' cutoff, in our DFT code, 3 runs (144 atoms): 224 to 488 s each on 4 vCPUs (AMD EPYC, AMD EPYC 9755)."]}